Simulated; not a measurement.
{"formula": "ZrVO4", "space_group": "P2_1/c", "property": "effective masses", "method": {"name": "r²SCAN+U without spin–orbit coupling or phonons, as the bare bands' conductivity masses, averaged over each edge's carriers at 300 K", "program": "The DFT code and BoltzTraP2 26.3.1"}, "notes": ["A carrier's mass is the harmonic mean over directions.", "The distance to the next band is the least at one k-point, among the states within 0.1 eV of the edge.", "The moments are held in their order, which a real crystal may have lost at 300 K. Another order, even of nearly the same energy, can halve or double a heavy mass.", "Values are capped at 50 mₑ. A heavier mass is only rough, and the interpolation's noise can make it far too light.", "These masses can depend strongly on the U, and with the same U two codes differed by a quarter in one of our tests. Real carriers in such a crystal may hop as small polarons, which are left out.", "The remaining notes are on the crystal's structure and ground state.", "r²SCAN+U can choose the wrong magnetic order, or give one to a crystal that really has none.", "A U can give moments to a compound with one d electron that really has none, as it does the metal SrVO₃, and VO₂, whose ions really pair."], "caution": "Some of these results are doubtful; see the notes after them.", "values": {"electron_mass_mₑ": 1.4, "electron_masses_by_direction_mₑ": {"along c": 0.58, "along b": 2.3, "normal to the bc plane": "over 50"}, "electron_density_of_states_mass_mₑ": 2.4, "effective_density_of_conduction_states_at_300_K_per_cm3": 9.6e+19, "distance_to_the_next_conduction_band_of_its_spin_eV": 0.32, "hole_mass_mₑ": 10, "hole_masses_by_direction_mₑ": {"along c": 6.1, "along b": 8.4, "normal to the bc plane": "over 50"}, "hole_density_of_states_mass_mₑ": 26, "effective_density_of_valence_states_at_300_K_per_cm3": 3.4e+21, "distance_to_the_next_valence_band_of_its_spin_eV": 0.0}, "structure": {"cell": {"a": 5.568, "b": 4.684, "c": 5.591, "beta": 111.69}, "sites": [["Zr", "2a", 0, 0, 0], ["V", "2d", 0.5, 0, 0.5], ["O", "4e", 0.1617, 0.1743, 0.3641], ["O", "4e", 0.3677, 0.7141, 0.66]], "relaxed_in": "r²SCAN+U (U = 1 eV on V)", "starting_structure": "a calculated one from the Alexandria database"}, "ground_state": {"method": "r²SCAN+U", "program": "dft", "energy_above_hull_meV_per_atom": 92, "magnetic_order": "antiferromagnetic"}, "notes_on_the_results": {"notes": ["Electrons: 0.58 mₑ along c, 2.31 along b and 180 normal to the bc plane, with a harmonic mean of 1.39. Their density-of-states mass, with all bands and valleys, is 2.44 mₑ. At the edge's own wavevector, the next band of its spin lies 0.36 eV higher. Among the states within 0.1 eV of the edge, that vertical distance falls to about 0.32 eV.", "Holes: 6.11 mₑ along c, 8.44 along b and 130 normal to the bc plane, with a harmonic mean of 10.4. Their density-of-states mass, with all bands and valleys, is 26.2 mₑ. Two bands of one spin meet at the edge, to within 5 meV.", "The gap of these bands, 0.84 eV, is well under HSE06's, 2.36, but HSE06 can overstate the gaps of such compounds, so either may be the nearer.", "The magnetic cell is twice as large as the crystal's primitive cell. That folds the bands, so the next band can be the same one, brought from another wavevector.", "The remaining notes are on the crystal's structure and ground state.", "Another structure of this formula, one from Alexandria in space group P2/c, lies 86 meV per atom below the crystal."], "on_the_method": {"known_error": "We have no test on magnets or on bands as narrow as its holes', whose masses depend strongly on the functional and the U, and whose real carriers often hop as small polarons."}}, "run_times": {"this_property": ["r²SCAN+U single point with band energies, 5 runs (24 atoms, 128 k-points, spin-polarised): from 25 s (bands at 66 k-points) to 83 s (bands at 320 k-points) on 16 vCPUs (AMD EPYC), summing to 4.8 min.", "BoltzTraP2, band interpolation and Boltzmann transport (24 atoms, 8 bands, 581 irreducible k-points): 6 s on 4 vCPUs (Intel Xeon).", "Together these used 77 vCPU-minutes."]}}